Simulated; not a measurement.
{"formula": "Bi2ScInO6", "space_group": "R3", "property": "Pockels effect", "method": {"name": "r²SCAN perturbation theory for χ⁽²⁾, the Raman tensors, the Born charges and the vibrations at Γ, in a clamped cell at 0 K and at low optical frequency", "program": "The DFT code, with our own scripts for combining those by Veithen, Gonze and Ghosez's formula", "known_error": "In our tests on ten bulk crystals with gaps over 1.5 eV in r²SCAN, a main entry was typically 16% from the measured one and 0.6 to 1.3 times it, but three or four times off against films of AlN and GaN, and other entries were rougher."}, "notes": ["r is in Voigt's notation, with x along a and z along c. Symmetry gives the entries that aren't listed, and all change sign in the inverted crystal.", "Each largest value is over all polarisations of the light and directions of the field. The field's sense, which isn't given, is the one that makes r positive, and its parts' signs follow that.", "A field E changes the refractive index n by −n³rE/2.", "Where a cation has a lone pair, as Pb, Bi and Sn can, r²SCAN can greatly overstate the polar distortion, as it did in PbTiO₃ and Sn₂P₂S₆.", "The tests that give the known error had no compound of Bi.", "The values leave out spin–orbit coupling.", "The remaining notes are on the crystal's structure and ground state.", "With spin–orbit coupling a gap in r²SCAN is usually too narrow, so it needn't be nearer the real one than the gap without."], "structure": {"cell": {"a": 5.806, "c": 14.532}, "sites": [["Bi", "3a", 0, 0, 0], ["Bi", "3a", 0, 0, 0.4999], ["Sc", "3a", 0, 0, 0.2148], ["In", "3a", 0, 0, 0.7156], ["O", "9b", 0.0962, 0.3575, 0.2755], ["O", "9b", 0.0968, 0.7286, 0.777]], "relaxed_in": "r²SCAN", "starting_structure": "a calculated one from the Alexandria database"}, "values": {"largest_r_pm_per_V": 16.1, "largest_n3r_pm_per_V": 199, "largest_n3r_over_the_permittivity_along_the_field_pm_per_V": 6.67, "of_the_largest_r": {"light_polarised": "at θ = 50° from z and φ = −35° from x", "field": "at θ = 50° from z and φ = −32° from x", "electrons_part_pm_per_V": 1.29, "ions_part_pm_per_V": 14.8, "clamped_permittivity_along_the_field": 32.9, "vibrations_that_give_most": [{"frequency_cm-1": 76, "part_pm_per_V": 4.53, "kinetic_energy": "86% on Bi"}, {"frequency_cm-1": 150, "part_pm_per_V": 3.37, "kinetic_energy": "35% on Bi, 30% on O and 26% on In"}, {"frequency_cm-1": 136, "part_pm_per_V": 2.49, "kinetic_energy": "43% on Bi, 29% on In and 22% on O"}]}, "of_the_largest_n3r_over_the_permittivity": {"light_polarised": "at θ = 53° from z and φ = −35° from x", "field": "at θ = 27° from z and φ = −32° from x", "refractive_index": 2.312, "r_pm_per_V": 14.8, "electrons_part_pm_per_V": 1.19, "ions_part_pm_per_V": 13.6, "clamped_permittivity_along_the_field": 27.5, "vibrations_that_give_most": [{"frequency_cm-1": 150, "part_pm_per_V": 4.7, "kinetic_energy": "35% on Bi, 30% on O and 26% on In"}, {"frequency_cm-1": 76, "part_pm_per_V": 2.73, "kinetic_energy": "86% on Bi"}]}, "r_pm_per_V": {"r33": 10.9, "r13": 9.93, "r51": 9.88, "r22": 4.38, "r11": -0.94, "r41": -0.63}, "electrons_parts_pm_per_V": {"r33": 0.85, "r13": 0.85, "r51": 0.91, "r22": 0.12, "r11": -0.1, "r41": 0.0}, "ions_parts_pm_per_V": {"r33": 10.1, "r13": 9.08, "r51": 8.97, "r22": 4.26, "r11": -0.84, "r41": -0.63}, "refractive_indices_for_light_polarised": {"across c": 2.34, "along c": 2.265}}, "ground_state": {"method": "r²SCAN", "program": "dft", "energy_above_hull_meV_per_atom": 31, "magnetic_order": "none"}, "notes_on_the_results": {"notes": ["The electrons' response keeps r²SCAN's own gap, which is about 3.9 eV on its k-mesh, though a mesh can miss the band edges. The cell is clamped, as above its acoustic resonances, so the part that a piezoelectric strain adds is left out.", "The product n³r is largest for about the same light and field as r.", "The remaining notes are on the crystal's structure and ground state.", "Without spin–orbit coupling, a wide gap in r²SCAN of an oxide of Bi is typically within about 10% of the measured edge of absorption."]}, "run_times": {"this_property": ["r²SCAN DFPT Raman tensors and χ⁽²⁾ with their ground state (10 atoms, 3×3×3 k-mesh, 4×4×4 k-mesh for the density and further k-points of its own for the field's response): 61 s on 16 vCPUs (Intel Xeon).", "r²SCAN DFPT Γ-point phonons, permittivity and Born charges with their ground state (10 atoms, 4×4×4 k-mesh, further k-points of its own for the field's response): 53 s on 16 vCPUs (Intel Xeon).", "Together these used 30 vCPU-minutes."]}}